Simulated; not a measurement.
{"formula": "Li2TcI6", "space_group": "R-3", "property": "magnetic ground state among collinear orders", "method": {"name": "r²SCAN+rVV10", "program": "dft", "known_error": "On insulators without a U in our tests, it told rightly whether a magnet has a net moment or is an antiferromagnet in 124 of 135, missed measured ordered moments by 0.4 μB on average, and gave an order to 9 of 22 that really have none. Its competing phases and elements may have used any of our builds. Put on one zero, their energies agreed within 0.13 meV per atom in nine of ten, but about one magnetic run in fifty ended in another state."}, "notes": ["The moments are spins alone, and a site's is that within a sphere whose radius is about 0.4 of its atom's shortest bond. That holds only a third to three quarters of a 4d or 5d ion's spin.", "The values with spin–orbit coupling rest on a further run, with no atom moved and the spins started along c. All the others leave it out.", "Without a U, the gap in r²SCAN+rVV10 of a compound with moments on an open d shell can be several times too narrow.", "With spin–orbit coupling a gap in r²SCAN+rVV10 is usually too narrow, so it needn't be nearer the real one than the gap without."], "caution": "Some of these results are doubtful; see the notes after them.", "structure": {"cell": {"a": 7.106, "c": 19.9}, "sites": [["Li", "6c", 0, 0, 0.3315], ["Tc", "3a", 0, 0, 0], ["I", "18f", 0.0051, 0.3158, 0.0809]], "relaxed_in": "r²SCAN+rVV10", "starting_structure": "a calculated one, made by putting other elements into a structure from the Materials Project or the Crystallography Open Database and relaxing it with the learned potential PET-OMat"}, "values": {"magnetic_order": "antiferromagnetic", "kind_of_order_is_decided_in_this_method": true, "net_moment_μB_per_formula_unit": 0.0, "site_moments_μB": {"Tc": [2.34, -2.34]}, "with_spin_orbit": {"sizes_of_spin_moments_μB": {"Tc": 2.33}}, "without_it_on_the_same_k_points": {"sizes_of_spin_moments_μB": {"Tc": 2.34}}, "list_of_orders": [{"order": "the ground state's order (spins opposed in 2/3 of the Tc–Tc pairs at 7.11 Å and 2/3 at 7.81 Å)", "energy_meV_per_magnetic_atom": -10.5}, {"order": "spins opposed in 2/3 of the Tc–Tc pairs at 7.11 Å and 1/3 at 7.81 Å", "energy_meV_per_magnetic_atom": -8.7}, {"order": "spins opposed in none of the Tc–Tc pairs at 7.11 Å and all at 7.81 Å", "energy_meV_per_magnetic_atom": -4.4}, {"order": "parallel spins", "energy_meV_per_magnetic_atom": 0}]}, "ground_state": {"method": "r²SCAN+rVV10", "program": "dft", "energy_above_hull_meV_per_atom": 0}, "notes_on_the_results": {"notes": ["By their coarse meshes of k-points, the list's energies can be several meV off.", "Spins are opposed in 2/3 of the Tc–Tc pairs at 7.11 Å and in 2/3 at 7.80 Å. The spins form alternating (012) layers, 5.2 Å apart. With its spins parallel, the net moment is 3.00 μB per formula unit, which counts the spin outside the spheres too.", "This is the lowest state found from nine collinear starts. The list's distances and energies, per Tc, are from rougher runs with fewer k-points, on the structure relaxed from parallel spins. With the two compared states relaxed and with the full k-points, this state lies 10.6 meV per Tc below parallel spins. The list leaves out the state without moments, which lies at +1292."]}}